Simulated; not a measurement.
{"material": "amorphous Sb₃₃Ge₁₄Se₅₃", "nominal_atomic_percent": {"Ge": 14.0, "Sb": 33.0, "Se": 53.0}, "how_its_cells_were_made": "A learned potential (a NEP) cooled 6 melts of about 100 atoms (starting temperature 1200 K) at 0.7 K/ps, under 0.3 GPa, and another, PET-MAD, annealed them. VASP, in r²SCAN+rVV10 without spin, then relaxed each glass's atoms and volume at 0 K. The melts were cooled under a load, which was chosen to bring six trial glasses near their measured densities. So fast a quench leaves more disorder than a real glass has, and the composition may really crystallise or unmix.", "cell": "Number 6 of 6. One cell's values scatter about the glass's.", "atoms_in_the_cell": {"Ge": 14, "Sb": 34, "Se": 54}, "structure": {"method": "A learned potential's quench, last relaxed in r²SCAN+rVV10 by our DFT code.", "cubic_cell_side_angstrom": 14.522, "positions_angstrom": {"Ge": [[2.69, 5.15, 4.97], [13.7, 14.48, 13.28], [8.22, 3.59, 10.31], [3.05, 7.13, 11.69], [1.71, 3.09, 5.97], [10.99, 1.07, 8.63], [11.11, 2.84, 12.52], [4.04, 1.3, 3.76], [7.56, 14.27, 11.33], [9.79, 0.15, 5.49], [9.25, 4.76, 2.65], [1.41, 12.41, 1.92], [8.93, 12.54, 8.42], [11.77, 6.67, 9.96]], "Sb": [[13.5, 12.08, 4.46], [2.78, 1.07, 0.27], [13.39, 10.78, 8.68], [2.75, 4.71, 2.3], [10.44, 10.1, 11.25], [9.41, 5.39, 6.05], [5.03, 7.66, 5.57], [2.79, 11.58, 8.74], [2.59, 8.69, 2.9], [11.46, 12.33, 0.21], [11.86, 9.28, 2.57], [7.51, 11.84, 5.4], [6.44, 4.43, 14.0], [5.65, 10.19, 2.12], [6.0, 10.46, 12.1], [13.4, 6.8, 6.7], [2.03, 0.65, 9.04], [8.25, 9.02, 2.6], [4.44, 4.53, 10.11], [8.66, 8.56, 14.23], [0.57, 8.45, 8.43], [1.99, 13.49, 6.69], [12.63, 4.82, 1.33], [7.27, 7.5, 8.72], [11.95, 3.17, 5.17], [0.92, 10.27, 13.24], [13.92, 2.53, 7.21], [4.82, 1.1, 12.79], [6.4, 12.73, 0.97], [6.96, 1.64, 0.22], [3.93, 13.69, 2.16], [0.06, 3.94, 12.44], [3.78, 2.39, 7.55], [14.4, 7.69, 14.14]], "Se": [[9.16, 1.74, 7.11], [11.27, 9.36, 14.08], [8.84, 0.75, 13.18], [10.56, 3.21, 1.42], [13.95, 13.0, 6.94], [7.89, 7.6, 6.12], [2.77, 9.47, 11.56], [5.13, 0.95, 5.84], [1.96, 6.19, 13.6], [11.68, 0.76, 4.2], [3.95, 13.58, 9.92], [4.9, 3.18, 2.51], [4.97, 12.51, 13.33], [12.66, 12.52, 12.42], [11.21, 7.68, 7.7], [6.77, 13.01, 7.64], [14.49, 3.24, 0.43], [8.92, 10.29, 9.05], [4.83, 8.16, 8.12], [6.74, 1.8, 10.08], [9.78, 7.64, 11.18], [13.58, 8.45, 10.57], [12.63, 0.26, 0.79], [2.16, 7.45, 5.45], [10.58, 6.37, 3.81], [1.5, 13.91, 13.23], [10.57, 3.21, 9.96], [8.07, 3.77, 4.41], [7.34, 4.8, 8.41], [4.92, 5.09, 5.8], [5.39, 6.64, 11.5], [4.27, 6.8, 2.14], [5.7, 8.8, 14.0], [13.78, 4.78, 8.44], [0.31, 7.57, 2.2], [13.79, 4.02, 3.62], [3.61, 3.41, 12.35], [2.6, 10.53, 0.7], [13.3, 1.59, 11.55], [10.53, 12.7, 6.65], [8.49, 4.74, 12.37], [9.91, 11.01, 2.9], [13.45, 11.1, 1.47], [12.65, 9.74, 5.1], [12.32, 5.17, 12.7], [0.62, 11.99, 10.13], [8.47, 10.98, 12.99], [2.18, 5.88, 9.87], [9.82, 13.85, 10.2], [1.46, 11.38, 4.2], [5.13, 11.44, 4.56], [1.71, 1.71, 3.99], [7.99, 14.07, 4.06], [7.69, 5.92, 1.26]]}}, "density": {"method": "The volume that VASP's r²SCAN+rVV10 gave after the learned potential's quench.", "known_error": "It was about 4% under the measured density in 32 chalcogenide glasses and films.", "g_per_cm3": 5.11}, "thermal_conductivity": {"method": "Calculated by the harmonic theory of Allen and Feldman, in r²SCAN+rVV10 without spin, by our plane-wave PAW DFT code. That relaxed the cell's atoms again at its volume, to 0.003 eV/Å, and found its force constants by perturbation theory, at 300 eV and Γ. They were interpolated to 4×4×4 wavevectors, with the long-ranged forces of the Born charges. A mode's diffusivity sums its couplings to the others by the heat flux, and we gave that sum's delta function a Gaussian's standard deviation of 0.34 meV, which is four spacings of the lower half of the modes. The modes have Bose–Einstein statistics, and the structure is frozen at every temperature. Anharmonicity, the long free paths of sound waves, any electrons' heat and a film's interfaces are left out.", "known_error": "It usually reads low, and it failed its check on changes. For about 35 chalcogenide glasses and films at room temperature, it gave a median of about 0.75 of the measured value, and 0.6 to 1.15 for eight in ten. Most bulk selenides read about 0.7, as did Ge₂Sb₂Te₅, the best-measured film, while one laboratory's films and two Te-rich glasses mostly read high. It followed the changes among bulk Ge–Ga–Se glasses, but among like tellurides it did worse than assuming none. Other temperatures are unchecked, and many such glasses soften or crystallise below 600 K.", "at_300_k_w_per_m_k": 0.163, "along_x_y_and_z_at_300_k_w_per_m_k": [0.154, 0.162, 0.172], "by_temperature_w_per_m_k": {"100 K": 0.148, "150 K": 0.157, "200 K": 0.16, "250 K": 0.162, "300 K": 0.163, "400 K": 0.164, "500 K": 0.164, "600 K": 0.164}}, "dielectric_response": {"method": "Perturbation theory in r²SCAN+rVV10 by our DFT code, on one shifted k-point, with the ions' part from the harmonic modes at Γ. One soft mode can dominate that part in a cell.", "known_error": "These weren't checked against measurements, and defect levels in a quenched cell's gap can inflate them. In 99 chalcogenide cells the electronic constant was a median 6% above that of a method in VASP, and the static one 9%. In this cell, the program warned that the k-points may be too few for this response.", "electronic_dielectric_constant": 11.1, "static_dielectric_constant": 24.0, "mean_born_charges_e": {"Ge": 2.35, "Sb": 2.17, "Se": -1.98}}, "run_times": ["r²SCAN+rVV10 relaxation, perturbation theory with a field and Allen–Feldman sums in our DFT code (102 atoms): 1,222 s on 16 vCPUs (AMD EPYC)."]}